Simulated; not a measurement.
{"formula": "La3Cu4P4", "space_group": "Immm", "property": "orbital make-up of the electronic states", "method": {"name": "r²SCAN, with Löwdin's projections of the states", "program": "our DFT code", "known_error": "In our tests on 61 crystals, our DFT code and VASP agreed within 0.05 eV on a centre and 1 point on a share nine times in ten, but another choice of orbitals often changes a share by 10 to 60% of itself, and typically moves a centre by 0.1 eV, or by 0.3 for an early metal's d and 0.7 for a metal's p."}, "notes": ["Our DFT code projects the states on free atoms' orbitals, made orthogonal by Löwdin's method, and our own script averages over energy, so counts and shares are approximate.", "A shell's centre is the mean energy of the middle 80% of its filled states, over all its element's atoms, and its marks are the means around their 10% and 90% points. Its count includes its share of the bonds, so a formally empty shell has one too.", "Energies are from the Fermi level, and states are counted down to −12 eV, or −17 for La 5d and P 3p. A shell may have gaps between its marks, so its centre is a mean and needn't be a level. Weight in a distant band can pull a mark far out, and the centre too.", "Densities of states are of both spins, and are converged to about 5%, except beside narrow peaks and in dips. Those at the Fermi level are averaged over about 0.1 eV, so beside a steep edge they take in its tail.", "The rest of the states lies in shells that aren't named, such as most elements' outer s, or in no orbital, as between the atoms. Most metals' empty p shells aren't projected on, so their neighbours' counts and shares take in part of that weight.", "The d shell of La is wide enough to take in part of the neighbours' states, so its weight in the filled states and at the Fermi level can be too high.", "The f shell of La is empty in the free atom, so its count is mixed in from other states, and its weight in the filled states and at the Fermi level depends much on the projection."], "caution": "The crystal's structure or ground state is in some doubt; see the notes after the results.", "values": {"filled_shells": {"La 5d": {"electrons_per_atom": 2.4, "centre_eV": -2.98, "lower_mark_eV": null, "upper_mark_eV": -0.3}, "La 4f": {"electrons_per_atom": 0.2, "centre_eV": -2.51, "lower_mark_eV": -5.9, "upper_mark_eV": -0.3}, "Cu 3d": {"electrons_per_atom": 9.7, "centre_eV": -3.83, "lower_mark_eV": -5.1, "upper_mark_eV": -2.5}, "P 3p": {"electrons_per_atom": 3.8, "centre_eV": -4.19, "lower_mark_eV": -6.4, "upper_mark_eV": -1.6}}, "states_at_the_fermi_level_per_eV_per_atom": 0.46, "mean_states_per_eV_per_atom_in_ranges_from_the_fermi_level": {"−1.5 to 0 eV": 0.29, "−0.3 to 0 eV": 0.4, "0 to 0.3 eV": 0.34, "0 to 1.5 eV": 0.44}, "shares_at_the_fermi_level_percent": {"La 5d": 54, "P 3p": 14, "Cu 3d": 7, "La 4f": 6, "the rest": 19}, "states_at_the_fermi_level_per_eV_per_atom_of_its_element": {"La 5d": 0.9, "La 4f": 0.096, "Cu 3d": 0.091, "P 3p": 0.18}}, "structure": {"cell": {"a": 4.056, "b": 4.199, "c": 23.586}, "sites": [["La", "2a", 0, 0, 0], ["La", "4j", 0.5, 0, 0.1479], ["Cu", "4i", 0, 0, 0.2501], ["Cu", "4j", 0.5, 0, 0.4037], ["P", "4i", 0, 0, 0.4503], ["P", "4j", 0.5, 0, 0.3055]], "relaxed_in": "r²SCAN", "starting_structure": "a calculated one from the Open Quantum Materials Database"}, "ground_state": {"method": "r²SCAN", "program": "our DFT code", "energy_above_hull_meV_per_atom": 77, "magnetic_order": "none"}, "notes_on_the_results": {"notes": ["Part of La 5d lies far down, among the s bands, which pull its lower mark down to −8.8 eV, so that isn't given as a value.", "Within 1.5 eV of the Fermi level the density of states, per eV and atom and averaged over about 0.1 eV, is highest (0.75) at the upper end of that range. Within 1.5 eV of the Fermi level it is lowest (0.20) at −1.15 eV.", "The remaining notes are on the crystal's structure and ground state.", "Started from a learned potential's guess instead, DFT relaxes the crystal into another form, with space group Immm and 18.94 Å³ per atom, which is 23 meV per atom lower, and which the energy above the hull doesn't count."]}, "run_times": {"this_property": ["Our DFT code, r²SCAN single point with density of states (11 atoms, 9×9×9 k-mesh, 17×17×17 k-mesh for the density of states): 66 s on 16 vCPUs (AMD EPYC)."]}}